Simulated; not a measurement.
{"formula": "RbPHS3", "space_group": "C2/m", "property": "relaxed structure and formation energy", "method": {"name": "r²SCAN", "program": "dft", "known_error": "On compounds other than oxides and halides in our tests, it missed measured formation enthalpies by 0.06 eV per atom and volumes by 1.6% on average. Its competing phases and elements may have used any of our builds. Put on one zero, their energies agreed within 0.13 meV per atom in nine of ten, but about one magnetic run in fifty ended in another state."}, "notes": ["A learned potential took the relaxation's first steps, and DFT finished it. No distortion of lower symmetry was looked for, except any that an order of spins or orbitals brings, so the crystal may be unstable against one.", "The hull is built from a list of measured and predicted phases of these elements, in the same method. Most of those were relaxed by a learned potential and then loosely by DFT, which in a few left the potential's cell as it was.", "A label such as S1 counts that element's sites, in the structure's order.", "The formation energy is relative to bcc Rb, black P (measured enthalpies usually start from red P or else from white P, which lies higher), H₂ molecules and orthorhombic S₈.", "Our list of phases has no other structure of this formula, so none was compared.", "The gap in r²SCAN is typically 20 to 30% too narrow, by our tests."], "structure": {"cell": {"a": 12.401, "b": 7.127, "c": 6.65, "beta": 103.97}, "sites": [["Rb", "4i", 0.1966, 0, 0.6951], ["P", "4i", 0.4721, 0, 0.3249], ["H", "4g", 0, 0.2741, 0], ["S", "4i", 0.3077, 0, 0.2341], ["S", "8j", 0.0476, 0.2618, 0.2523]], "relaxed_in": "r²SCAN", "before_relaxation": {"source": "a calculated one from the Alexandria database", "space_group": "C2/m", "cell": {"a": 12.565, "b": 7.225, "c": 6.75, "beta": 104.5}, "sites": [["Rb", "4i", 0.1998, 0, 0.6987], ["P", "4i", 0.4699, 0, 0.3257], ["H", "4g", 0, 0.2793, 0], ["S", "4i", 0.3063, 0, 0.2394], ["S", "8j", 0.0437, 0.2639, 0.2512]]}}, "values": {"formation_energy_eV_per_atom": -0.694, "energy_above_hull_meV_per_atom": 0, "cohesive_energy_eV_per_atom": 3.25, "band_gap_eV": 2.62, "gap_is_direct": false, "least_direct_gap_eV": 2.69, "density_g_per_cm3": 2.49, "volume_Å3_per_atom": 23.76, "magnetic_order": "none", "dimensions_of_bonding": 3, "is_polar": false, "nearest_neighbours_Å": {"H–S": 1.64, "P–S": 1.98, "Rb–S": 3.52}, "neighbours": {"Rb": "10 S at 3.52 to 3.65 Å", "P": "3 S (1 at 1.98 and 2 at 2.05 Å) and 1 P at 2.26 Å", "H": "2 S at 1.64 Å (174° apart)", "S1": "1 P at 1.98 Å and 4 Rb (1 at 3.52, 2 at 3.60 and 1 at 3.65 Å)", "S2": "1 H at 1.64 Å, 1 P at 2.05 Å and 3 Rb (1 at 3.54, 1 at 3.60 and 1 at 3.64 Å)"}, "lowest_mixture_of_other_formulas": [{"formula": "Rb2P2S6", "space_group": "Immm", "share_of_atoms": 0.595, "formation_energy_eV_per_atom": -0.817, "structure_is_from": "the Materials Project"}, {"formula": "H2S", "space_group": "Pbcm", "share_of_atoms": 0.143, "formation_energy_eV_per_atom": -0.171, "structure_is_from": "the Materials Project"}, {"formula": "Rb4P2S6", "space_group": "P2_1/c", "share_of_atoms": 0.143, "formation_energy_eV_per_atom": -1.121, "structure_is_from": "the Materials Project"}, {"formula": "PH3S", "space_group": "R3m", "share_of_atoms": 0.119, "formation_energy_eV_per_atom": -0.127, "structure_is_from": "our own calculations"}], "energy_above_that_mixture_meV_per_atom": -8}, "notes_on_the_results": {"notes": ["The relaxed crystal is itself among the listed phases, one from Alexandria.", "No moments survive from a start with parallel spins.", "The band gap is indirect, from the zone-boundary point k = (0, 0, 0.5) to Γ. The least direct gap lies at Γ. Here k is in the reciprocal axes of the conventional cell."]}, "run_times": {"relaxation_and_ground_state": ["The learned potential PET-MAD, first guess at the structure, which DFT may not use (12 atoms): 13 s on 4 vCPUs (AMD EPYC).", "r²SCAN single point, 2 runs (12 atoms): 8 s (48 k-points, spin-polarised) and 21 s (135 k-points) on 4 vCPUs.", "r²SCAN relaxation (12 atoms, 48 k-points, 6 steps): 10 s on 16 vCPUs (Intel Xeon).", "r²SCAN single point with band energies (12 atoms, 48 k-points, bands at 84 k-points): 10 s on 16 vCPUs (Intel Xeon).", "r²SCAN single point with band energies (12 atoms, 48 k-points, bands at 10 k-points): 9 s on 4 vCPUs (Intel Xeon).", "Together these used 8.7 vCPU-minutes."]}}